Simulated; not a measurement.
{"formula": "SiTe2", "space_group": "I-42d", "property": "surface energy and band edges", "of": {"face": "(1 0 1)", "termination": "half a plane of Te, with Te at 1.39 Å and Si at 2.00 Å beneath it as cut"}, "method": {"name": "r²SCAN+rVV10 on a slab, with HSE06 for the band edges that are marked so", "program": "dft", "known_error": "In our tests on ten faces, ionisation energies were on average 0.4 eV off in HSE06 and 0.8 in r²SCAN, and up to 1.1 and 1.7 too low (MgO), and seven faces' affinities 0.3 and 0.4 eV off on average, and up to 0.9 and 1.2; the surface energy is untested."}, "notes": ["The band edges are the crystal's own, and leave out the face's states in the gap.", "The cut leaves half of one plane on each side, and a face that ends in a whole plane can have very different values.", "The cut breaks 2.7 Si–Te (2.52 Å) bonds per nm², for the two new faces together.", "The slab is bare and stoichiometric. A learned potential (PET-OMat) chose its cut and starting positions, from which r²SCAN+rVV10 relaxed it, with its middle held. A reconstruction may have been missed.", "The remaining notes are on the crystal's structure and ground state.", "Without spin–orbit coupling, a narrow gap in r²SCAN+rVV10 of a compound of Sb, Te, Hg or Tl can be too wide as well as too narrow.", "With spin–orbit coupling a gap in r²SCAN+rVV10 is usually too narrow, so it needn't be nearer the real one than the gap without."], "caution": "Some of these results are doubtful; see the notes after them.", "values": {"surface_energy_J_per_m2": 0.5, "ionisation_energy_eV": 5.63, "electron_affinity_eV": 4.46, "ionisation_energy_hse06_eV": 5.87, "electron_affinity_hse06_eV": 4.31, "gap_at_face_eV": 0.82, "filled_surface_states_above_valence_top_eV": 0.15, "empty_surface_states_below_conduction_bottom_eV": 0.2, "tensile_surface_stress_averaged_over_directions_N_per_m": 0.1, "outer_atoms_move_out_from_slab_middle_A": {"Te": 0.13}}, "structure": {"cell": {"a": 6.337, "c": 9.912}, "sites": [["Si", "4a", 0, 0, 0], ["Te", "8d", 0.2403, 0.25, 0.125]], "relaxed_in": "r²SCAN+rVV10", "starting_structure": "a calculated one from the Open Quantum Materials Database", "slab": {"atoms": 48, "thickness_A": 21.4, "surface_cell": {"a": 6.34, "b": 11.76, "gamma": 90.0}}}, "ground_state": {"method": "r²SCAN+rVV10", "program": "dft", "energy_above_hull_meV_per_atom": 3, "magnetic_order": "none"}, "notes_on_the_results": {"notes": ["Relaxing moves Si atoms by up to 1.3 Å, so the values are of a face that has rearranged, and may no longer end as it was cut.", "The values leave out spin–orbit coupling, which takes the crystal's gap from 1.17 to 1.00 eV, and can move both band edges."]}, "run_times": {"this_property": ["The learned potential PET-OMat, first guess at the structure, which DFT may not use (6 atoms): 7 s on 4 vCPUs (AMD EPYC).", "The learned potential PET-OMat, screening and relaxations of candidate slabs, 3 runs (at most 128 atoms): from 38 s (1 face) to 6.5 min (14 faces) on 16 vCPUs (AMD EPYC), summing to 8.0 min.", "r²SCAN+rVV10 relaxation in a fixed cell, 8 runs (cell with vacuum): from 22 s (30 atoms, 9 k-points, 6 steps) to 88 s (48 atoms, 8 k-points, 7 steps) on 16 vCPUs, summing to 6.2 min.", "r²SCAN+rVV10 single point, 12 runs: from 11 s (12 atoms, 105 k-points) to 86 s (30 atoms, 81 k-points, cell with vacuum) on 16 vCPUs, summing to 5.7 min.", "r²SCAN+rVV10 single point, 7 runs: from 9 s (6 atoms, 54 k-points) to 30 s (18 atoms, 9 k-points, cell with vacuum) on 4 vCPUs (Intel Xeon), summing to 2.3 min.", "r²SCAN+rVV10 single point with band energies, 4 runs (cell with vacuum): from 41 s (30 atoms, 9 k-points, bands at 20 k-points) to 88 s (48 atoms, 15 k-points, bands at 14 k-points) on 16 vCPUs (Intel Xeon), summing to 4.5 min.", "r²SCAN+rVV10 single point with band energies (6 atoms, 75 k-points, bands at 1 k-point): 8 s on 4 vCPUs (Intel Xeon).", "HSE06 single point with band energies (6 atoms, 75 k-points, bands at 4 k-points): 25 s on 16 vCPUs (AMD EPYC).", "HSE06 single point, 4 runs (cell with vacuum): from 17 s (18 atoms, 4 k-points) to 4.5 min (36 atoms, 6 k-points) on 16 vCPUs, summing to 6.4 min.", "Together these used 8.5 vCPU-hours.", "These runs were for 4 cuts of its faces together."]}}